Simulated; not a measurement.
{"formula": "Mg(OH)2", "space_group": "P-3m1", "property": "relaxed structure and ground state", "method": {"name": "rev-vdW-DF2", "program": "VASP 6.6.1", "in_general": "The crystal is relaxed with density functional theory in VASP, a plane-wave PAW code, using rev-vdW-DF2, a nonlocal van der Waals functional, with spin. DFT starts from a learned potential's guess (PET-MAD or PET-OMat) where that lies near the starting structure, and from the starting structure too where the guess goes far. A few collinear magnetic orders are tried wherever a moment survives, and the relaxation keeps the starting symmetry unless such an order lowers it. All this is at 0 K, for perfectly ordered crystals, without zero-point energy, spin–orbit coupling or a Hubbard U. VASP gives the energies, forces and stresses, and our own optimiser moves the atoms and the cell, with the stress corrected for the finite cutoff."}, "structure": {"cell": {"a": 3.166, "c": 4.681}, "sites": [["Mg", "1a", 0, 0, 0], ["O", "2d", "1/3", "2/3", 0.2225], ["H", "2d", "1/3", "2/3", 0.43]], "relaxed_in": "rev-vdW-DF2", "starting_structure": "a measured one from the Crystallography Open Database", "before_relaxation": {"space_group": "P-3m1", "cell": {"a": 3.142, "c": 4.766}, "sites": [["Mg", "1a", 0, 0, 0], ["O", "2d", "1/3", "2/3", 0.2216], ["H", "2d", "1/3", "2/3", 0.4303]]}}, "values": {"volume_Å3_per_atom": 8.13, "density_g_per_cm3": 2.38, "formation_energy_eV_per_atom": -1.818, "band_gap_eV": 4.37, "least_direct_gap_eV": 4.37, "magnetic_order": "none"}, "measured": ["Measured at an unlisted temperature: a = 3.142 Å and c = 4.766 Å (Neues Jahrbuch für Mineralogie. Monatshefte, page 137, 1967; COD 1000054). The relaxed volume is 0.3% smaller. In the measured cell, the relaxed fractional coordinates put every atom within 0.01 Å of its measured place."], "notes_on_the_results": {"notes": ["Relaxed Mg(OH)₂: space group P-3m1, 5 atoms in the primitive cell, 8.13 Å³ per atom, 2.38 g/cm³", "Neighbours: Mg has 6 O at 2.10 Å [MgO₆ octahedron, angles 82 to 98°]. O has 1 H at 0.97 Å and 3 Mg at 2.10 Å. H has 1 O at 0.97 Å, and faces 3 O at 2.45 Å (O–H···O 132°). The shortest Mg–Mg distance is 3.17 Å.", "The strongest bonds, judged by their lengths, form layers, and the shortest contact between those is H–H at 1.94 Å. Between atoms other than H it is O–O at 3.18 Å.", "Formation energy: −1.818 eV per atom, from hcp Mg (space group P6_3/mmc), O₂ molecules and H₂ molecules.", "Magnetism: no moments survive from a start with parallel spins.", "Band gap (rev-vdW-DF2): 4.37 eV, direct, at Γ."]}, "run_times": {"this_calculation": ["VASP, rev-vdW-DF2 single point (5 atoms, 144 k-points, spin-polarised, light settings): 13 s on 16 vCPUs (AMD EPYC).", "The learned potential PET-OMat, finite-difference Hessian to precondition DFT's relaxation, 2 runs (5 atoms): 9 s each on 4 vCPUs (AMD EPYC).", "VASP, rev-vdW-DF2 relaxation, 2 runs (5 atoms): 36 s (144 k-points, 4 steps) and 62 s (576 k-points, 3 steps) on 16 vCPUs (AMD EPYC).", "VASP, rev-vdW-DF2 single point with band energies (5 atoms, 245 k-points, bands at 196 k-points): 20 s on 16 vCPUs (AMD EPYC).", "Together these used 36 vCPU-minutes."]}}